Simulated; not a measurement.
{"formula": "ZrTiBi", "space_group": "P4/nmm", "property": "magnetic moments under pressure", "method": {"name": "r²SCAN, from cells of slightly less and more volume with the shape and atoms relaxed, at 0 K", "program": "dft", "known_error": "In our tests of r²SCAN on three strongly magnetic metals, the net moment's fall with pressure was within 12% of the measured one in two of them, but three times too small in YFe₂, and in 29 crystals whose d ln m/d ln V was 1 or more, another meta-GGA found no magnetic order in half, and typically differed by a factor of two in the rest."}, "notes": ["The values leave out spin–orbit coupling."], "caution": "Some of these results are doubtful; see the notes after them.", "values": {"log_moment_slope_with_log_volume": 9.64, "hydrostatic_bulk_modulus_GPa": 106}, "structure": {"origin_choice": 2, "cell": {"a": 4.006, "c": 8.135}, "sites": [["Zr", "2c", 0.25, 0.25, 0.3721], ["Ti", "2a", 0.75, 0.25, 0], ["Bi", "2c", 0.25, 0.25, 0.7448]], "relaxed_in": "r²SCAN", "starting_structure": "a calculated one from the Alexandria database"}, "ground_state": {"method": "r²SCAN", "program": "dft", "energy_above_hull_meV_per_atom": 10, "magnetic_order": "antiferromagnetic"}, "notes_on_the_results": {"notes": ["With 2% less and more volume (steps of 0.02 in ln V), and the shape and atoms relaxed, in the same magnetic order, the pressure changes by +2.20 and −2.02 GPa, which is a bulk modulus of 106 GPa. Each 1% of volume changes a by 0.34% and c by 0.32%.", "The integral of the spin density's size, which is 0.13 μB per atom, changes by −20.61% when squeezed and by +17.96% when stretched, so d ln m/d ln V is 9.64.", "Its elastic constants didn't settle whether the structure is mechanically stable, and these results are for it with its symmetry kept.", "The remaining notes are on the crystal's structure and ground state.", "Only some starts reach its moments, and DFT often gives such a metal moments that the real one lacks, so this one's may not be real."]}, "run_times": {"this_property": ["r²SCAN relaxation in a fixed cell, 5 runs (6 atoms, 648 k-points, spin-polarised): from 12 s to 25 s (both of those: 2 steps) on 16 vCPUs, summing to 99 s."]}}